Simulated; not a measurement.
{"formula": "Sr8Bi4OF2", "space_group": "I4/mmm", "property": "surface energy and band edges", "of": {"face": "(0 0 1)", "terminations": ["Sr, with Bi at 0.64 Å beneath it as cut", "Sr, with Bi at 0.55 Å beneath it as cut"]}, "method": {"name": "r²SCAN+rVV10 on a slab, with HSE06 for the band edges that are marked so", "program": "dft", "known_error": "In our tests on ten faces, ionisation energies were on average 0.4 eV off in HSE06 and 0.8 in r²SCAN, and up to 1.1 and 1.7 too low (MgO), and seven faces' affinities 0.3 and 0.4 eV off on average, and up to 0.9 and 1.2; the surface energy is untested."}, "notes": ["The band edges are the crystal's own, and leave out the face's states in the gap, which either side may hold.", "The cut breaks 8.1 Sr–Bi (3.36 to 3.45 Å) bonds per nm², for the two new faces together.", "The slab's two sides differ, so its energy and stress are their means, and any pair of numbers is in the order of the terminations.", "The slab is bare and stoichiometric. A learned potential (PET-OMat) chose its cut and starting positions, from which r²SCAN+rVV10 relaxed it, with its middle held. A reconstruction may have been missed.", "The remaining notes are on the crystal's structure and ground state.", "Without spin–orbit coupling, the gap in r²SCAN+rVV10 of a compound of Pb, Bi or Po can be far wider than the real one, as it is in PbTe and Bi₂Te₃.", "With spin–orbit coupling a gap in r²SCAN+rVV10 is usually too narrow, so it needn't be nearer the real one than the gap without."], "structure": {"cell": {"a": 4.954, "c": 36.17}, "sites": [["Sr", "4c", 0, 0.5, 0], ["Sr", "4d", 0, 0.5, 0.25], ["Sr", "4e", 0, 0, 0.0823], ["Sr", "4e", 0, 0, 0.34], ["Bi", "4e", 0, 0, 0.1778], ["Bi", "4e", 0, 0, 0.4328], ["O", "2a", 0, 0, 0], ["F", "4e", 0, 0, 0.2711]], "relaxed_in": "r²SCAN+rVV10", "starting_structure": "a calculated one, made by putting other elements into a structure from the Materials Project or the Crystallography Open Database and relaxing it with the learned potential PET-OMat", "slab": {"atoms": 30, "thickness_A": 36.2, "surface_cell": {"a": 4.95, "b": 4.95, "gamma": 90.0}}}, "values": {"mean_surface_energy_J_per_m2": 0.5, "ionisation_energy_eV": [3.12, 3.82], "electron_affinity_eV": [1.88, 2.58], "ionisation_energy_hse06_eV": [3.17, 3.88], "electron_affinity_hse06_eV": [1.74, 2.44], "filled_surface_states_above_valence_top_eV": 0.43, "mean_tensile_surface_stress_averaged_over_directions_N_per_m": 0.6, "outer_atoms_move_out_from_slab_middle_A": [{"Sr": -0.05}, {"Sr": -0.1}]}, "ground_state": {"method": "r²SCAN+rVV10", "program": "dft", "energy_above_hull_meV_per_atom": 18, "magnetic_order": "none"}, "notes_on_the_results": {"notes": ["The values leave out spin–orbit coupling, which takes the crystal's gap from 1.24 to 0.73 eV, and can move both band edges."]}, "run_times": {"this_property": ["The learned potential PET-OMat, first guess at the structure, which DFT may not use (15 atoms): 14 s on 4 vCPUs (AMD EPYC).", "The learned potential PET-OMat, screening and relaxations of candidate slabs, 4 runs: from 1.8 min (at most 128 atoms, 1 face) to 11 min (at most 128 atoms, 13 faces) on 16 vCPUs, summing to 17 min.", "r²SCAN+rVV10 single point, 22 runs: from 12 s (30 atoms, 36 k-points, cell with vacuum) to 11 min (75 atoms, 33 k-points, cell with vacuum) on 16 vCPUs, summing to 53 min.", "r²SCAN+rVV10 single point, 8 runs (15 atoms): from 36 s (50 k-points) to 4.6 min (96 k-points) on 4 vCPUs (Intel Xeon), summing to 15 min.", "r²SCAN+rVV10 relaxation in a fixed cell, 10 runs (cell with vacuum): from 7 s (15 atoms, 16 k-points, 6 steps) to 7.2 min (150 atoms, 5 k-points, 5 steps) on 16 vCPUs, summing to 30 min.", "r²SCAN+rVV10 single point with band energies, 5 runs (cell with vacuum): from 51 s (30 atoms, 36 k-points, bands at 17 k-points) to 29 min (150 atoms, 6 k-points, bands at 13 k-points) on 16 vCPUs, summing to 50 min.", "r²SCAN+rVV10 single point with band energies, 2 runs (15 atoms, bands at 1 k-point): 18 s (25 k-points) and 22 s (49 k-points) on 4 vCPUs (Intel Xeon).", "HSE06 single point with band energies (15 atoms, 49 k-points, bands at 3 k-points): 51 s on 16 vCPUs (AMD EPYC).", "HSE06 single point, 5 runs (cell with vacuum): from 38 s (15 atoms, 16 k-points) to 27 min (90 atoms, 4 k-points) on 16 vCPUs, summing to 56 min.", "Together these used 56 vCPU-hours.", "These runs were for 5 cuts of its faces together."]}}